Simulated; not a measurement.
{"formula": "AsP3O9", "space_group": "Cc", "property": "band gap under pressure", "method": {"name": "r²SCAN, from cells of slightly less and more volume with the shape and atoms relaxed, at 0 K", "program": "dft", "known_error": "In our tests of r²SCAN on nine mostly stiff crystals without moments, the gap's dE/d ln V was on average 1.0 eV from the measured one and its dE/dP 7 meV per GPa, though a soft crystal's error per GPa can be many times that."}, "notes": ["The remaining notes are on the crystal's structure and ground state.", "The gap in r²SCAN is typically 20 to 30% too narrow, by our tests."], "caution": "Some of these results are doubtful; see the notes after them.", "structure": {"cell": {"a": 13.294, "b": 6.799, "c": 9.454, "beta": 128.95}, "sites": [["As", "4a", 0, 0.2526, 0], ["P", "4a", 0.1352, 0.0749, 0.8059], ["P", "4a", 0.2325, 0.4139, 0.7127], ["P", "4a", 0.3538, 0.1062, 0.6594], ["O", "4a", 0.0291, 0.0863, 0.8154], ["O", "4a", 0.1304, 0.0881, 0.1912], ["O", "4a", 0.1424, 0.424, 0.0827], ["O", "4a", 0.145, 0.2759, 0.7321], ["O", "4a", 0.2563, 0.2884, 0.5906], ["O", "4a", 0.2714, 0.0536, 0.0025], ["O", "4a", 0.3522, 0.4682, 0.8923], ["O", "4a", 0.3881, 0.0346, 0.8318], ["O", "4a", 0.4669, 0.1605, 0.6652]], "relaxed_in": "r²SCAN", "starting_structure": "a calculated one from the Alexandria database"}, "values": {"gap_slope_with_pressure_meV_per_GPa": null, "gap_slope_with_log_volume_eV": null, "least_direct_gap_slope_with_log_volume_eV": null, "hydrostatic_bulk_modulus_GPa": 27.5}, "ground_state": {"method": "r²SCAN", "program": "dft", "energy_above_hull_meV_per_atom": 12, "band_gap_eV": 5.26, "magnetic_order": "none"}, "notes_on_the_results": {"notes": ["With 2% less and more volume (steps of 0.02 in ln V), and the shape and atoms relaxed, the pressure changes by +0.61 and −0.49 GPa, which is a bulk modulus of 27.5 GPa. Each 1% of volume changes a by 0.27%, b by 0.01% and c by 0.34%, and the angles too.", "The r²SCAN gap changes by −35 meV when squeezed and by −21 meV when stretched. Those make no single slope. The squeezed side alone gives a dE/d ln V of 1.75 eV and the stretched side −1.07, and neither counts as a result.", "The least direct gap changes by +16 meV when squeezed and by −32 meV when stretched. Those make no single slope. The squeezed side alone gives a dE/d ln V of −0.81 eV and the stretched side −1.60, and neither counts as a result."]}, "run_times": {"this_property": ["r²SCAN relaxation in a fixed cell, 7 runs (26 atoms, 135 k-points): from 39 s (5 steps) to 67 s (9 steps) on 16 vCPUs (AMD EPYC), summing to 6.0 min.", "r²SCAN single point with band energies, 3 runs (26 atoms, 36 k-points): from 14 s (bands at 45 k-points) to 18 s (bands at 50 k-points) on 16 vCPUs (AMD EPYC), summing to 47 s.", "Together these used 1.8 vCPU-hours."]}}